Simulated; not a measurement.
{"film": "amorphous In–Ga–Sn oxide (In:Ga:Sn = 4:1:1)", "defect": "an oxygen vacancy", "series": "Oxygen vacancies in amorphous In–Ga–Sn oxide (In:Ga:Sn = 4:1:1), from site to site", "method": "Plane-wave PAW DFT in our DFT code, at the one k-point (¼, ¼, ¼) and at the film's own fixed lattice. r²SCAN found the structures, with the middle of a smooth cutoff at 330 eV in the searches and then at 540 eV. HSE06, DD-PBE0 and HISS are single points at those structures, at 510 eV. DD-PBE0 has 1/ε∞ = 0.254 of exact exchange, by the film's calculated ε∞, and HISS is a double range-separated hybrid. An even number of electrons was relaxed without spin, and then tested for a lower magnetic state in r²SCAN, but in the hybrids only at saddles with a narrow gap. \"HSE06, relaxed\" is no single point, but has each structure converged again in HSE06. At each charge DFT relaxed starting structures about the site, and for a full shell that stayed there a learned potential proposed more. The lowest form at the site was taken, which needn't be the lowest in the cell. Where hops were searched, it then settled, step by step, into any lower minimum that it reaches with its electrons kept, either over less than 0.2 eV or, if that minimum is no hop away, by a way no higher than its lowest hop. Values are for the settled form unless they say otherwise. A vacancy lies at that O site of the perfect film which is left over when all O are matched to those by the least movement, so it can move while trapped electrons stay on some of the same metals. An ionised one often settles at another site, and its main level then includes that move. Annealing, which wasn't done, would let an ionised one find lower sites and the glass close up further about it, and so raise its levels. Where no other start held two electrons, some moved metals or an O by 1 to 3 Å to make room for them, and how fast such a form arises is unknown. A formation energy has the Fermi level at the conduction edge, counts O from ½O₂ and H from ½H₂ at rest, and has Kumagai and Oba's correction for a charge's images. A level (q/q′) is the Fermi level at which those charges tie. Levels are counted from the same method's conduction edge in the perfect cell, with its atoms at rest, so a negative one is in the gap and a positive one in the band. That edge is at Γ, from a 2×2×2 mesh. Electrons that spread over more than a quarter of the atoms are the band's, and give no value. Atoms' shares and charges, lengths and harmonic wavenumbers are r²SCAN's. A free energy adds the ideal gas and three modes for each atom that comes or goes, and no other change in the film's vibrations or edges. To see whether the glass itself had relaxed, each full shell's form was undone, with any missing O put back in the best of up to 25 holes. A form one hop away wasn't, and may include such a gain. It's the end of one of the lowest few hops, and others may end lower. A metal counts as bonded to O and to H within 2.65 and 2.45 Å for In, 2.35 and 2.2 Å for Ga and 2.6 and 2.35 Å for Sn. A bond to O is broken or made if it passes that by 0.15 Å on both sides. Coordinates are in Å from the O, the vacant site, the H or the middle of two H.", "film's_making": "The film is modelled by 6 cubic and periodic cells of 155 atoms, with no surface and no hydrogen of their own. They're fully oxidised (In at +3, Ga at +3, Sn at +4), so no cation dopes them, and they have no carriers. A learned potential cooled each from a melt, at 30 K/ps from 1,900 to 700 K, at no pressure. Its cations began mixed at random, and cells so small can't show whether they would separate. r²SCAN relaxed the cells to zero pressure, though a cube keeps a shear stress, mostly of 1 to 2 GPa, and aged them: it put a vacancy (neutral, and +2) or a proton at each O, or a hydride beside each metal atom, relaxed, undid that and relaxed again, and kept forms that were over 0.04 eV lower with no O–O or metal–metal bond. A wider search can still find lower ones. A sputtered or ALD film isn't made so, and its structure may differ.", "known_errors": "A random sample of defects was repeated, across some tens of amorphous oxides of In or Sn with various other cations. At the same structures, 34 r²SCAN levels differed in VASP by 0.03 eV, and 70 formation energies by 0.05 (root mean squares; 2 and 4% of the gap). From each method's conduction edge, 136 levels lay on average 0.53 eV higher in r²SCAN than in the RPA with G₀W₀'s edge, and 0.38 higher in HSE06 (20 and 14% of G₀W₀'s gap). DD-PBE0's and HISS's differed from the RPA's by 2 and 4% of it (root mean squares), though their gaps are 19 and 23% wider. None of those was a one-electron level, or that of a hydroxyl's own search. The following tests are of the same methods in amorphous In–Ga–Zn oxides, and not in this film. At 34 sites r²SCAN's search was repeated with twice the effort and another seed. Of their 60 forms, 49 kept their energy within 0.05 eV. Seven came out lower, by up to 0.4 eV (about 30% of r²SCAN's gap), and four higher, by up to 0.75. Forms in five compositions were relaxed again in cells eight times as large, in r²SCAN at the lower cutoff and with no new search. Some bare vacancies then gave their electrons to the band, and fell by 0.4 to 1.5 eV (30% of r²SCAN's gap or more), so the small cell can hold forms that a film wouldn't. They were all three neutral ones whose filled level lay within 0.3 eV of the conduction edge, three of 13 from there to 0.7, and seven of nine at +1 within 0.6, but none of 13 deeper forms. With electrons kept at the defect, 39 levels moved by 0.05 eV (root mean square; 4% of that gap), and 81 formation energies by 0.06, but 20 others, in which more than five atoms move over 0.5 Å, by 0.18 (15%). Where the ionised vacancy barely stays at its site, how far it settles depends on the search. ", "lab_check": "Nothing that this method gives for defects in this film has been checked against measurements. Against six measured amorphous oxides with Sn or Mg, HSE06's gaps were on average 31% too narrow, and HISS's and DD-PBE0's 12 and 15% off (root mean squares). What follows is of the same method in oxides of In, Ga and Zn alone. We found no measured thermodynamic level or formation energy of this defect in an amorphous film, so those and their trends with composition are unchecked. In crystalline ZnO, each method makes the vacancy deep, with no stable +1 charge, as is observed. Its filled level's depth there was 32% (1.0 eV) less than its absorption peak's energy in HSE06, which misses our bar of 0.8 eV, and 9 to 11% less in DD-PBE0 and HISS. With no bar set, 53 neutral vacancies' filled levels in amorphous InGaZnO₄ were compared with the mean optical depths of states in two sorts of transistor, which were put down to vacancies only by comparison with DFT. On average HSE06's were 17 and 31% too shallow, DD-PBE0's 36 and 13% too deep, and HISS's within 15%. HSE06's gap of amorphous InGaZnO₄ is 21% under measured ones, and DD-PBE0's and HISS's are 8 to 9% over.", "cell": {"atoms": "In40 Ga10 Sn10 O95", "side_Å": 12.74, "film's_density_g/cm³": 6.61}, "site": "cell 2, site 97 (In2Ga), an O that was chosen at random, apart from its cell's others", "that_O_in_the_perfect_film": {"its_metals_(and_how_many_O_each_has)": "Ga at 1.85 Å (4 O), In at 2.08 Å (5 O), In at 2.15 Å (6 O)", "Bader_charge_e": -1.28, "electron's_potential_energy_over_the_mean_at_O_eV": -0.05, "atoms_within_3.5_Å_xyz": "O 0.00 0.00 0.00; Ga -0.92 -1.06 1.19; In 0.87 1.74 0.72; In -0.32 -0.19 -2.12; O 1.71 0.45 -2.22; O -1.01 -0.16 2.74; O -2.52 -1.50 0.31; O -0.41 -2.43 -1.75; O -1.63 1.65 -2.08; O -0.32 -2.80 1.51; O 0.71 3.23 -0.87; O -0.61 3.07 1.48"}, "cell's_gap_eV": {"r²SCAN": 1.25, "HSE06": 2.23, "DD-PBE0": 2.96, "HISS": 3.17, "HSE06, relaxed": 2.31}, "calculated_static_permittivity_in_the_correction": 15.8, "charges": [{"charge": "+2", "starting_structures": "27, of which 7 went to another place or bonding", "has_settled_at_another_O_site": {"its_metals_(and_how_many_O_each_has)": "In at 2.02 Å (4 O), In at 2.12 Å (6 O), In at 2.29 Å (5 O)", "Bader_charge_e": -1.27, "electron's_potential_energy_over_the_mean_at_O_eV": 0.69}, "from_the_chosen_site_Å": 5.39, "film's_change": {"furthest_move": "O by 2.75 Å", "move_over_0.5_Å": "4 O and 1 In", "bonds_broken": "4 In–O and 1 Ga–O", "bonds_made": "4 In–O and 2 Ga–O"}, "atoms_within_3.5_Å_xyz": "O -0.17 0.75 1.78; In 0.99 -1.01 1.89; In -2.07 -0.24 -1.16; O -0.49 0.08 -2.37; O 2.31 -0.06 -0.83; Ga -0.65 2.29 0.78; O 0.36 2.48 -0.75; O -2.30 1.32 0.39; In 1.21 1.19 -2.11; O -1.56 -2.36 -0.94; O -0.35 -2.50 1.59", "formation_energy_eV": {"r²SCAN": 1.19, "HSE06": 1.32, "DD-PBE0": 1.98, "HISS": 2.4, "HSE06, relaxed": 1.46}, "of_which_the_images'_correction_in_r²SCAN_eV": 0.32, "formation_energy_at_the_chosen_site,_before_it_settles_eV": {"r²SCAN": 3.04, "HSE06": 3.1, "DD-PBE0": 3.76, "HISS": 4.16, "HSE06, relaxed": 3.24}}, {"charge": "+1", "starting_structures": "4, of which 2 gave electrons to the conduction band", "trapped_electrons": {"of_the_highest_filled_level": "In with 4 O has 34% (and gains 0.45 e), Ga with 4 O has 4% (and gains 0.05 e)", "closest_of_those_metals": "In–Ga at 3.64 Å, against 3.36 in the perfect film"}, "film's_change": {"furthest_move": "O by 1.26 Å", "move_over_0.5_Å": "5 O, 1 Ga, 1 In and 1 Sn", "bonds_broken": "3 In–O, 1 Ga–O and 3 Sn–O", "bonds_made": "3 In–O and 2 Ga–O"}, "trapped_electrons'_Kohn–Sham_level_eV": {"r²SCAN": -0.21, "HSE06": -0.56, "DD-PBE0": -1.22, "HISS": -0.99, "HSE06, relaxed": -0.68}, "formation_energy_eV": {"r²SCAN": 4.1, "HSE06": 3.98, "DD-PBE0": 4.33, "HISS": 4.66, "HSE06, relaxed": 4.03}, "of_which_the_images'_correction_in_r²SCAN_eV": 0.05}, {"charge": "0", "starting_structures": "25", "trapped_electrons": {"of_the_highest_filled_level": "In with 4 O has 20% (and gains 0.58 e), Ga with 3 O has 18% (and gains 0.55 e)", "closest_of_those_metals": "In–Ga at 2.89 Å, against 3.36 in the perfect film"}, "film's_change": {"furthest_move": "In by 0.27 Å"}, "atoms_within_3.5_Å_xyz": "Ga -0.78 -0.90 1.13; In 0.68 1.56 0.72; In -0.35 -0.22 -2.33; O 1.60 0.49 -2.13; O -2.42 -1.40 0.27; O -1.02 -0.11 2.74; O -0.38 -2.37 -1.78; O -0.26 -2.70 1.48; O -1.62 1.62 -2.11; O 0.69 3.20 -0.82; O -0.67 3.07 1.47", "trapped_electrons'_Kohn–Sham_level_eV": {"r²SCAN": -0.72, "HSE06": -1.24, "DD-PBE0": -1.92, "HISS": -1.73, "HSE06, relaxed": -1.38}, "formation_energy_eV": {"r²SCAN": 4.08, "HSE06": 3.93, "DD-PBE0": 3.96, "HISS": 4.44, "HSE06, relaxed": 3.92}}], "level_(+2/0)_from_the_conduction_edge_eV": {"r²SCAN": 1.45, "HSE06": 1.31, "DD-PBE0": 0.99, "HISS": 1.02, "HSE06, relaxed": 1.23}, "stable_charge_at_the_conduction_edge,_before_any_hop": {"r²SCAN": "+2", "HSE06": "+2", "DD-PBE0": "+2", "HISS": "+2", "HSE06, relaxed": "+2"}, "those_methods_agree_on_it": true, "levels_with_every_charge_at_the_chosen_site_eV": {"(+2/0)": {"r²SCAN": 0.52, "HSE06": 0.42, "DD-PBE0": 0.1, "HISS": 0.14, "HSE06, relaxed": 0.34}, "(+2/+1)": {"r²SCAN": 1.06, "HSE06": 0.88, "DD-PBE0": 0.57, "HISS": 0.5, "HSE06, relaxed": 0.79}, "(+1/0)": {"r²SCAN": -0.01, "HSE06": -0.04, "DD-PBE0": -0.37, "HISS": -0.21, "HSE06, relaxed": -0.11}}, "correlation_energy_U_there,_the_second_electron's_level_less_the_first's_eV": {"r²SCAN": -1.08, "HSE06": -0.93, "DD-PBE0": -0.94, "HISS": -0.71, "HSE06, relaxed": -0.9}, "notes": ["At charge +1, in r²SCAN and HSE06, the highest filled level lies over the conduction edge or within 0.6 eV of it, so in a larger cell the band may take its electrons."], "note_on_the_runs": "A run of rough relaxations has up to four, with the time of all and the steps of the longest.", "run_times": ["rough r²SCAN relaxations of a search, in our DFT code, 41 runs (154 to 155 atoms): 55 to 3,026 s each on 4 vCPUs (AMD EPYC, Intel Xeon).", "relaxations with a learned potential, and not DFT, 2 runs (154 atoms): 5 to 6 s each on one shared H100.", "r²SCAN relaxation and single point, in our DFT code, 5 runs (154 to 155 atoms): 187 to 520 s each on 8 vCPUs (AMD EPYC, Intel Xeon).", "single points in HSE06, DD-PBE0, HISS, with the search for lower states, in our DFT code, 5 runs (154 to 155 atoms): 39 to 85 s each on one H100.", "HSE06 relaxation and single point, in our DFT code, 5 runs (154 to 155 atoms): 29 to 50 s each on one H100.", "the molecule O₂ in each method, in our DFT code (2 atoms): 59 s on one H200.", "r²SCAN force constants by finite differences, in our DFT code (155 atoms): 245 s on 8 vCPUs (AMD EPYC).", "single points in r²SCAN, HSE06, DD-PBE0, HISS, with the search for lower states, in our DFT code (155 atoms): 131 s on one H100.", "single points in HSE06, with the search for lower states, in our DFT code (155 atoms): 38 s on one H100."]}